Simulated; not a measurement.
{"formula": "Sr2NiGe", "space_group": "R3m", "property": "optical response and colour of a metal", "method": {"name": "r²SCAN+rVV10", "program": "dft", "known_error": "In our tests on 21 metals, its reflectance near 633 nm missed the measured one by 4 percentage points in the median, but by 19 to 28 in copper, TiN and AuAl₂, and in an earlier test by 38 in VN."}, "notes": ["The spectrum is that of independent particles, without local fields or spin–orbit coupling. The free electrons' damping isn't calculated, but taken as 0.1 eV. The transitions between bands are smeared by 0.1 eV, and their lifetimes, which would smooth peaks and dips, are left out.", "A reflectance is a flat surface's at normal incidence, and the colour is that of its mirror reflection in daylight. They and ε are means over polarisations. The film is free-standing and has that mean ε, and the sunlight is AM1.5G. The sphere is far smaller than the wavelength, and a value for a range is a mean over photon energy. The dip is the lowest clear local minimum from 390 to 750 nm, and its place is only rough.", "Local fields would change ε most for light polarised perpendicular to its layers.", "The lowest plasmon is taken as the first energy at which ε₁ rises through zero with an ε₂ under 2, or under 5 if that zero is sharp. The strongest peak of energy loss can lie far higher. Over 8 eV ε₁ often grazes zero, so the plasmon can be many eV wide, and another zero could have counted. Its energy hasn't been tested against measurement."], "values": {"unscreened_plasma_energy_of_free_electrons_eV": 2.94, "least_unscreened_plasma_energy_over_polarisations_eV": 1.03, "polarisation_of_plasmon_and_onset": "across c", "lowest_plasmon_eV": 10.77, "interband_onset_eV": null, "reflectance_percent": {"450 nm": 45, "550 nm": 36, "633 nm": 57, "650 nm": 60}, "permittivity_at_633_nm": {"ε1": -4.4, "ε2": 5.6}, "dip_in_reflectance": {"wavelength_nm": 560, "reflectance_percent": 36}, "interband_ε2": {"0.5 eV": 71, "0.75 eV": 28, "1 eV": 24, "1.25 eV": 10, "1.5 eV": 13, "2 eV": 5.1, "3 eV": 3.9, "5 eV": 3.5}, "plasmonic_quality_−ε1/ε2_at_633_nm": 0.79, "colour_CIELAB": {"L*": 71, "a*": 10, "b*": -2, "C*": 10}, "sunlight_absorbed_by_an_opaque_piece_percent": 44, "daylight_through_a_10_nm_film_percent": 55, "width_of_hyperbolic_range_eV": 0.26, "absorption_of_a_small_sphere_in_water_um2_per_um3": {"400 to 700 nm": 43, "700 to 1350 nm": 7.6}, "mean_interband_ε2_from_800_to_2500_nm": 25}, "structure": {"cell": {"a": 4.198, "c": 24.431}, "sites": [["Sr", "3a", 0, 0, 0], ["Sr", "3a", 0, 0, 0.1671], ["Ni", "3a", 0, 0, 0.4168], ["Ge", "3a", 0, 0, 0.7502]], "relaxed_in": "r²SCAN+rVV10", "starting_structure": "a calculated one from the Alexandria database"}, "ground_state": {"method": "r²SCAN+rVV10", "program": "dft", "energy_above_hull_meV_per_atom": 90, "magnetic_order": "none"}, "notes_on_the_results": {"notes": ["The free electrons' plasma energy is 2.94 eV (3.5 across c and 1.0 along c). The plasmon is given for light polarised across c, where the crystal conducts best. That polarisation's ε₁ first rises through zero at 3.49 eV, but with an ε₂ of 3.0 that is too damped to count as a plasmon. With such a loss a zero counts only if its width is under a fifth of its energy, and this one's width is 0.78 eV. The lowest zero that is sharp, or has little loss, is the plasmon at 10.77 eV. By axis, the lowest plasmons are: none under 8 eV (a zero at 3.49 eV is too damped) across c and 5.46 eV (a zero at 0.91 eV is too damped) along c.", "Up to 8 eV, the mean ε₂ of the transitions between bands has local peaks of 85 at 0.4 eV, 7.2 at 2.4 eV, 4.5 at 4.8 eV and 3.6 at 5.9 eV. For light polarised across c, the ε₂ of the transitions between bands is already over 1 at 0.3 eV, the lowest energy that is looked at, so no onset is given. A clear window, in which it stays under 1 just above the plasmon, is looked for only where the plasmon lies under 5 eV.", "At 633 nm, by axis, ε is −5.1 + 4.6i across c and −2.9 + 7.6i along c. Depending on the polarisation, it reflects 62% across c and 47% along c, a contrast of 14 points by the unrounded values.", "Between 0.5 and 5 eV, a small sphere of it in water absorbs with its most prominent peak at 2.89 eV, where its cross-section for each volume is 64 μm² per μm³ and ε is −2.1 + 3.7i for the polarisation that absorbs most. The sphere's plasmon needs ε₁ near −3.5 and a small ε₂.", "From 1.12 eV to 1.38 eV the crystal is hyperbolic: ε₁ is negative for one polarisation and positive for another, and in both larger in size than ε₂. The loss matters least at 1.20 eV, where ε is −21 + 13i across c and 9.6 + 5.7i along c. Its lower end is set by the positive ε₁, and just beyond it ε is 6.1 + 6.2i along c. Its upper end is set by the positive ε₁, and just beyond it ε is 17 + 18i along c."]}, "run_times": {"this_property": ["r²SCAN+rVV10 single point with independent-particle optics (4 atoms, 512 k-points, 76 bands, k·p interpolation between the k-points): 45 s on 4 vCPUs (AMD EPYC)."]}}